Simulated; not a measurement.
{"formula": "Cu9S8", "space_group": "Fm-3m", "property": "Bader charges", "method": {"name": "r²SCAN, with Bader's analysis of the density", "program": "our DFT code", "known_error": "In our tests on over 100 crystals, our DFT code's and VASP's mean charges of an element differed by 0.01 e in the median, and by about 0.3 e at most, in perchlorates, where our DFT code's match a calculation with all the electrons."}, "notes": ["Sites are numbered by element in the order of the structure's list, and are given only where an element's atoms differ by 0.05 e or more.", "A Bader charge is not an oxidation state: in a salt it's usually smaller, and in an alloy it also counts how the atoms share the space.", "Our own script averages the atoms' charges, and gives any maximum of the density on a bond between two like atoms of a non-metal or metalloid to those atoms.", "Electrons between the atoms, as in an electride, count as an atom's unless the density has a maximum there."], "caution": "The crystal's structure or ground state is in some doubt; see the notes after the results.", "structure": {"cell": {"a": 10.4}, "sites": [["Cu", "4a", 0, 0, 0], ["Cu", "32f", 0.3711, 0.3711, 0.3711], ["S", "8c", 0.25, 0.25, 0.25], ["S", "24e", 0.2441, 0, 0]], "relaxed_in": "r²SCAN", "starting_structure": "a calculated one from the Open Quantum Materials Database"}, "values": {"mean_charges_e": {"Cu": 0.62, "S": -0.69}, "charges_of_unlike_sites_e": {"Cu1": 0.73, "Cu2": 0.6}, "mean_basin_volumes_Å3": {"Cu": 12.0, "S": 21.7}}, "ground_state": {"method": "r²SCAN", "program": "our DFT code", "energy_above_hull_meV_per_atom": 61, "magnetic_order": "none"}, "notes_on_the_results": {"notes": ["The remaining notes are on the crystal's structure and ground state.", "Another structure of this formula, one built by analogy with a form of Cu₉Se₈, in space group R3m, lies 47 meV per atom below the crystal."]}, "run_times": {"this_property": ["Our DFT code, r²SCAN single point with Bader charges (17 atoms, 7×7×7 k-mesh): 22 s on 4 vCPUs (Intel Xeon)."]}}